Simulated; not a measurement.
{"material": "amorphous SiO₂/largely crystalline HfO₂ with an oxide layer of Nb", "family": "dipole layers between amorphous silica and largely crystalline hafnia", "design": {"dopant": "Nb", "codopant": null, "share": 50}, "added_cations_1e14_per_cm2": {"Nb": 7.26}, "method": "Learned potentials made this structure. NEP89 quenched the two films, and PET-MAD relaxed them, and then, with every mass set to 25 u, melted the middle of the stack at 5000 K, held it at 3200 K for 4.5 ps, cooled it to 1400 K in 9 ps and then to 100 K, and relaxed it. r²SCAN at 500 eV (PAW, Γ point, dipole correction) then relaxed it for up to 12 steps, towards 0.12 eV/Å. Atoms tagged 0 stayed where the potentials put them, and those tagged 2 moved as one body. The undoped stacks' and crystalline oxides' values were calculated beforehand in the DFT code, with the same PAW files. A threshold shift is the vacuum step of a blank, which is the same stack with a layer of HfO₂, less this stack's.", "check_against_measurements": "This method missed its check: for six elements, differences between mean shifts were 0.32 V off, where 0.25 was allowed and predicting no change gives 0.44. That supports a large change's direction, and not its size. The other quantities are unchecked. No measured shift was compared for Nb.", "limits": "There is no silicon channel, gate metal or fixed charge, and the layer was put at the interface by hand. The potentials have no explicit long-range electrostatics. PET-MAD's energies favour large dipoles more than r²SCAN's do, so it probably exaggerates differences between layers. The slab's free faces can set its gap. The melt's height is fixed by an assumed volume for each oxide, which the added thickness mostly repeats.", "note": "This is one small glass. Its step scatters from glass to glass by 0.6 to 1.2 V, depending on the layer, so only the mean of many is a prediction. A state's shares are as the DFT code divides it among the atoms, and another division would give other shares.", "zero_of_the_shifts": "The blank only adds HfO₂ to HfO₂, which should shift nothing, yet its vacuum step lies 0.26 ± 0.05 V from that of the stack with no layer, for an unknown cause. So the zero of these shifts is unsure by about that much, and those from the blank were mostly more negative than the measured ones. This layer's mean shift is negative from the blank and positive from the stack with no layer, so the calculation doesn't show which way it moves a threshold.", "threshold_shift_of_all_cells_V": {"mean": -0.194, "standard_error": 0.054, "cells": 128, "mean_from_the_stack_with_no_layer": 0.071}, "r2SCAN": {"vacuum_step_hafnia_less_silica_eV": -0.999, "slab_gap_eV": 2.845, "highest_filled_state_shares": {"Si": 0.0, "O": 0.94, "Hf": 0.06, "Nb": 0.01}, "lowest_empty_state_shares": {"Si": 0.0, "O": 0.31, "Hf": 0.03, "Nb": 0.67}, "threshold_shift_V": -1.022, "largest_force_left_eV_per_angstrom": 0.434, "dopants": {"Nb": {"effective_coordination_number": 4.44, "oxygen_bond_angstrom": 1.899, "share_of_its_oxygens_on_Si": 0.13, "share_of_its_oxygens_on_Hf": 0.65}}, "Si_O_Si_bridges": 46, "oxygens_on_one_Si": 4, "O_O_bonds": 0}, "structure_from_the_learned_potentials": {"cell_angstrom": [10.5, 10.5, 30.0], "elements": "Si O O Si O O Si O O O O O O O O O O O Si Si O Si O O O O Si Si O O Si O O Si Si O Si O Si Si O O O O Si Si O O O O O O O Si Si O O O Si Si Si O O Si O O O Si O O O Si O Hf Hf O Hf O O O Hf O O Hf O O O O O O Hf Hf Hf O O O O Hf O Hf Hf O O Hf Hf O O Hf O Hf Hf O Hf O Hf O Hf O O O O O Hf O O Hf O O O Hf O O O O O O O O O O O Hf O Hf O O O O Nb O O Nb O O O O Nb O Nb O O Nb Nb Nb O O O O O O O Nb", "tags": "1101100101110010011011110110010001000101000001111001001000110110100010101112221221122122211212112222111212211222211211112211221211212112212211121111111111111111111111111111", "positions_angstrom": [[4.092, 9.798, 11.685], [3.609, 6.734, 9.948], [6.627, 9.704, 5.598], [9.47, 1.802, 12.276], [8.405, 6.485, 12.011], [6.718, 4.893, 7.792], [4.509, 2.993, 8.505], [5.886, 2.927, 9.366], [7.6, 8.615, 7.89], [0.016, 0.508, 12.193], [5.631, 6.093, 11.688], [6.803, 10.01, 10.244], [5.556, 5.339, 5.455], [1.045, 4.351, 6.116], [4.067, 9.82, 10.068], [8.348, 3.036, 8.455], [1.243, 9.675, 5.729], [7.503, 4.782, 10.322], [1.792, 4.789, 12.255], [0.204, 8.68, 6.506], [4.165, 8.228, 12.088], [6.936, 0.003, 11.801], [2.718, 10.481, 12.23], [10.454, 7.044, 10.241], [4.457, 6.346, 7.575], [7.937, 1.273, 11.954], [4.132, 6.718, 11.49], [7.862, 9.688, 6.675], [9.864, 2.401, 6.418], [1.748, 3.932, 10.888], [4.021, 10.445, 8.615], [7.293, 3.114, 6.007], [2.915, 6.08, 5.482], [0.868, 2.819, 10.096], [3.371, 5.82, 8.637], [4.822, 3.277, 6.926], [7.117, 3.914, 9.036], [10.324, 8.063, 12.721], [1.555, 5.878, 6.371], [7.122, 6.173, 11.051], [3.652, 4.265, 9.055], [3.831, 10.454, 5.494], [1.917, 5.953, 7.953], [3.85, 1.557, 8.704], [6.113, 4.17, 6.453], [1.364, 0.177, 11.348], [7.052, 7.39, 9.999], [0.369, 5.546, 12.381], [5.369, 0.153, 12.239], [1.891, 1.73, 6.347], [5.171, 9.845, 7.633], [1.57, 1.373, 10.282], [8.015, 0.734, 7.164], [0.844, 2.901, 6.852], [10.002, 6.747, 11.792], [9.223, 9.119, 5.997], [2.683, 10.059, 7.779], [0.941, 3.118, 8.465], [0.055, 8.58, 9.665], [7.606, 8.809, 9.502], [2.395, 0.167, 6.292], [3.038, 5.812, 12.254], [7.55, 9.337, 12.789], [8.362, 2.306, 6.985], [1.194, 9.303, 10.524], [4.749, 7.971, 5.576], [0.517, 7.113, 6.114], [4.431, 6.442, 5.96], [9.098, 9.177, 10.02], [0.293, 8.938, 8.113], [9.966, 2.728, 10.986], [5.069, 9.499, 6.034], [7.841, 2.463, 19.373], [6.132, 1.807, 20.329], [8.882, 0.607, 19.056], [3.61, 9.066, 22.726], [4.728, 7.318, 23.014], [6.093, 0.315, 24.487], [3.457, 6.964, 17.199], [3.609, 5.572, 22.726], [4.725, 0.317, 23.012], [6.371, 0.344, 18.691], [7.584, 0.339, 20.78], [7.391, 9.06, 24.115], [3.61, 2.069, 22.724], [10.186, 7.221, 20.949], [8.861, 5.564, 22.726], [6.137, 2.061, 22.528], [8.535, 0.311, 24.537], [5.963, 7.25, 15.926], [8.888, 7.15, 19.43], [2.143, 9.065, 24.119], [0.994, 5.682, 20.436], [3.286, 3.819, 24.538], [0.085, 8.039, 18.575], [5.05, 5.59, 18.814], [8.535, 3.809, 24.536], [4.725, 3.82, 23.012], [8.54, 7.313, 24.543], [7.388, 2.06, 24.113], [10.065, 1.678, 15.698], [2.662, 5.408, 19.374], [1.219, 8.539, 16.217], [2.14, 2.067, 24.114], [3.634, 7.284, 19.236], [0.844, 3.817, 24.488], [8.862, 9.06, 22.725], [1.225, 9.218, 20.268], [8.966, 7.912, 15.365], [9.979, 7.312, 23.018], [9.975, 3.812, 23.013], [0.891, 9.056, 22.535], [7.39, 5.562, 24.115], [10.153, 0.245, 20.786], [6.422, 9.251, 20.371], [3.292, 7.319, 24.545], [1.074, 1.842, 20.47], [7.382, 7.431, 20.734], [2.785, 9.044, 18.788], [10.353, 5.556, 18.653], [6.139, 9.059, 22.531], [6.098, 7.313, 24.488], [10.356, 7.194, 16.78], [2.631, 2.92, 19.772], [6.094, 3.816, 24.486], [2.14, 5.568, 24.118], [2.17, 7.43, 20.657], [0.887, 2.061, 22.53], [5.202, 3.796, 20.724], [9.214, 3.824, 18.706], [6.138, 5.562, 22.53], [8.886, 0.874, 17.059], [0.888, 5.561, 22.532], [10.459, 3.893, 20.822], [6.194, 4.679, 16.76], [3.286, 0.318, 24.537], [8.86, 2.06, 22.722], [5.004, 0.222, 20.893], [0.849, 7.312, 24.493], [0.844, 0.317, 24.488], [5.652, 8.242, 18.513], [6.227, 5.711, 20.477], [4.907, 7.337, 20.861], [9.976, 0.311, 23.013], [0.717, 10.472, 18.516], [8.123, 9.06, 18.871], [5.051, 2.366, 18.467], [8.903, 3.559, 16.652], [1.904, 9.973, 17.165], [3.81, 5.388, 14.881], [2.237, 0.308, 20.775], [7.213, 3.621, 15.663], [7.218, 4.374, 14.121], [1.91, 3.907, 13.624], [10.341, 2.215, 18.888], [7.951, 5.203, 19.634], [9.09, 8.957, 13.84], [3.815, 0.192, 16.868], [4.678, 5.883, 16.378], [8.315, 6.911, 17.452], [6.069, 2.051, 15.749], [3.907, 3.874, 18.891], [2.034, 4.413, 15.461], [6.926, 8.286, 17.146], [6.595, 9.899, 16.255], [0.924, 5.819, 15.776], [9.645, 10.437, 14.605], [0.992, 3.134, 16.16], [3.418, 4.161, 17.042], [9.534, 2.387, 13.792], [1.298, 0.707, 15.942], [5.514, 0.822, 17.074]]}, "structure_after_r2SCAN": {"cell_angstrom": [10.5, 10.5, 30.0], "elements": "Si O O Si O O Si O O O O O O O O O O O Si Si O Si O O O O Si Si O O Si O O Si Si O Si O Si Si O O O O Si Si O O O O O O O Si Si O O O Si Si Si O O Si O O O Si O O O Si O Hf Hf O Hf O O O Hf O O Hf O O O O O O Hf Hf Hf O O O O Hf O Hf Hf O O Hf Hf O O Hf O Hf Hf O Hf O Hf O Hf O O O O O Hf O O Hf O O O Hf O O O O O O O O O O O Hf O Hf O O O O Nb O O Nb O O O O Nb O Nb O O Nb Nb Nb O O O O O O O Nb", "tags": "1101100101110010011011110110010001000101000001111001001000110110100010101112221221122122211212112222111212211222211211112211221211212112212211121111111111111111111111111111", "positions_angstrom": [[4.072, 9.795, 11.678], [3.596, 6.724, 9.956], [6.627, 9.704, 5.598], [9.442, 1.761, 12.197], [8.385, 6.507, 11.986], [6.718, 4.893, 7.792], [4.509, 2.993, 8.505], [5.887, 2.927, 9.362], [7.6, 8.615, 7.89], [-0.041, 0.477, 12.051], [5.59, 6.082, 11.705], [6.795, 10.033, 10.182], [5.556, 5.339, 5.455], [1.045, 4.351, 6.116], [4.055, 9.81, 10.062], [8.348, 3.036, 8.455], [1.243, 9.675, 5.729], [7.487, 4.8, 10.311], [1.762, 4.769, 12.165], [0.204, 8.68, 6.506], [4.142, 8.231, 12.093], [6.914, 0.035, 11.735], [2.689, 10.475, 12.207], [10.459, 6.988, 10.185], [4.457, 6.346, 7.575], [7.891, 1.333, 11.841], [4.091, 6.717, 11.505], [7.862, 9.688, 6.675], [9.864, 2.401, 6.418], [1.713, 4.06, 10.723], [4.021, 10.445, 8.615], [7.293, 3.114, 6.007], [2.915, 6.08, 5.482], [0.87, 2.846, 10.079], [3.371, 5.82, 8.637], [4.822, 3.277, 6.926], [7.117, 3.914, 9.036], [10.366, 8.008, 12.611], [1.555, 5.878, 6.371], [7.077, 6.17, 11.059], [3.652, 4.265, 9.055], [3.831, 10.454, 5.494], [1.917, 5.953, 7.953], [3.85, 1.557, 8.704], [6.113, 4.17, 6.453], [1.359, 0.172, 11.294], [6.984, 7.397, 10.012], [0.308, 5.466, 12.358], [5.356, 0.154, 12.206], [1.891, 1.73, 6.347], [5.171, 9.845, 7.633], [1.596, 1.416, 10.293], [8.015, 0.734, 7.164], [0.844, 2.901, 6.852], [9.989, 6.68, 11.728], [9.223, 9.119, 5.997], [2.683, 10.059, 7.779], [0.941, 3.118, 8.465], [0.045, 8.543, 9.652], [7.58, 8.793, 9.498], [2.395, 0.167, 6.292], [2.954, 5.86, 12.274], [7.6, 9.392, 12.682], [8.362, 2.306, 6.985], [1.193, 9.296, 10.475], [4.749, 7.971, 5.576], [0.517, 7.113, 6.114], [4.431, 6.442, 5.96], [9.081, 9.109, 10.026], [0.293, 8.938, 8.113], [9.981, 2.764, 10.997], [5.069, 9.499, 6.034], [8.187, 1.76, 19.072], [6.381, 1.037, 19.774], [9.0, -0.125, 18.61], [3.842, 8.265, 22.123], [4.96, 6.516, 22.412], [6.325, -0.487, 23.884], [3.724, 5.975, 16.539], [3.841, 4.77, 22.123], [4.957, -0.485, 22.409], [6.751, -0.353, 18.121], [7.781, -0.478, 20.288], [7.623, 8.259, 23.512], [3.842, 1.267, 22.121], [10.495, 6.448, 20.383], [9.093, 4.762, 22.124], [6.369, 1.259, 21.926], [8.767, -0.491, 23.934], [6.338, 6.51, 15.384], [9.169, 6.44, 18.915], [2.374, 8.263, 23.516], [1.331, 4.92, 19.872], [3.518, 3.017, 23.936], [0.318, 7.567, 18.097], [5.413, 4.813, 18.168], [8.767, 3.008, 23.933], [4.957, 3.018, 22.409], [8.772, 6.511, 23.94], [7.62, 1.258, 23.51], [10.362, 1.262, 15.769], [3.021, 4.53, 18.866], [1.565, 8.18, 15.743], [2.372, 1.266, 23.512], [3.951, 6.47, 18.542], [1.076, 3.016, 23.885], [9.094, 8.259, 22.123], [1.593, 8.456, 19.717], [9.104, 7.746, 15.191], [10.211, 6.511, 22.415], [10.207, 3.01, 22.41], [1.123, 8.254, 21.932], [7.622, 4.76, 23.512], [10.395, -0.531, 20.144], [6.606, 8.451, 19.776], [3.524, 6.518, 23.942], [1.366, 0.988, 19.76], [7.628, 6.671, 20.186], [3.189, 8.266, 18.177], [10.671, 4.929, 18.195], [6.37, 8.257, 21.928], [6.33, 6.511, 23.886], [10.667, 6.854, 16.272], [2.959, 1.917, 18.945], [6.326, 3.014, 23.884], [2.372, 4.766, 23.515], [2.482, 6.632, 19.98], [1.119, 1.259, 21.928], [5.424, 3.021, 20.144], [9.53, 3.159, 18.314], [6.37, 4.761, 21.927], [8.934, 0.168, 16.635], [1.12, 4.76, 21.93], [10.789, 3.043, 20.139], [6.667, 3.858, 16.171], [3.518, -0.483, 23.934], [9.092, 1.258, 22.12], [5.226, -0.554, 20.269], [1.08, 6.51, 23.891], [1.076, -0.485, 23.885], [5.925, 7.488, 17.902], [6.481, 4.954, 19.888], [5.154, 6.546, 20.242], [10.208, -0.49, 22.41], [1.447, 9.984, 18.16], [8.335, 8.301, 18.333], [5.562, 1.702, 17.824], [9.186, 2.964, 16.306], [2.469, 9.513, 16.664], [4.317, 4.455, 14.32], [2.506, -0.474, 20.433], [7.726, 3.005, 14.869], [7.417, 4.014, 13.508], [1.935, 3.652, 13.321], [10.583, 1.438, 18.062], [8.236, 4.505, 19.122], [9.126, 8.89, 13.703], [4.348, -0.378, 16.225], [5.18, 5.024, 15.792], [8.675, 6.173, 16.915], [6.622, 1.395, 15.024], [4.236, 3.051, 18.298], [2.362, 4.044, 15.149], [7.31, 7.571, 16.571], [6.952, 9.18, 15.626], [1.251, 5.486, 15.352], [10.018, 10.221, 14.382], [1.28, 2.847, 15.876], [3.833, 3.352, 16.48], [9.459, 2.165, 13.799], [1.684, 0.388, 15.723], [6.067, 0.229, 16.414]]}, "run_times": ["melt and quench of 2 cells with the learned potential PET-MAD, 64 runs (172 atoms): 2,460 to 5,323 s each on 4 vCPUs (AMD EPYC, Intel Xeon).", "r²SCAN relaxation, 128 runs (172 atoms): 103 to 619 s each on 16 vCPUs (AMD EPYC, Intel Xeon).", "HSE06 single point, 4 runs (172 atoms): 422 to 573 s each on 16 vCPUs (AMD EPYC)."]}